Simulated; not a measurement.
{"property": "how strain changes a hop's barrier", "host": "bixbyite In2O3", "formula": "In2O3", "defect": "an interstitial Cr", "symbol": "Cr_i", "method": "Plane-wave PAW DFT, in a supercell of 160 sites with one k-point away from Γ, Gaussian smearing of 0.01 eV and no symmetry, at 0 K and without vibrations, dispersion or spin–orbit coupling. The starts are the lowest form and the highest saddle of the lowest path for long-range travel that a search with elastic bands had found in r²SCAN, without strain and with an older build. r²SCAN relaxed the atoms to 0.005 eV/Å without strain, and to 0.01 at each strain of the series. The saddle, to twice those forces, came from a minimum-mode search that tested its curvature and order once but not its ends, and was mostly followed by relaxations across that mode and our own Newton steps along it. HSE06 and PBEsol each moved the atoms again, without strain. Each method has its own lattice and elastic constants, and its cutoff's middle is 570 eV in r²SCAN, 510 eV in HSE06 and 510 eV in PBEsol. Each relaxed cell was searched for lower electronic states, with an open shell's net spin held. A strained one starts from the unstrained structure and magnetic order, so another form may come lower under strain. Dipoles come from the stress less the perfect supercell's, averaged over the defect's own symmetry. Charged formation energies have Kumagai and Oba's correction, with r²SCAN's static permittivity and its slope in the strain. Their dipoles take the band edge's own slope, in place of the program's estimated offset. A barrier is a plain difference of energies.", "known_error": "This kind missed its check against measurements. The main methods missed five measured migration volumes, all small, by 93% of their mean size on average. Only one was in a host with a gap, germanium, where r²SCAN has the right sign but over twice the size. No saddle's anisotropy was checked. A migration volume can depend on the supercell's size, mostly in oxides and Ge. In r²SCAN a larger supercell changed 13 of 77 migration volumes by over 10% and 0.5 Å³, with a median of 19% among those. Ten of them were among the 32 in oxides, and two among the five in Ge.", "definitions": "Strain and stress are positive in tension. The conventional cell's a lies along x and its b in the plane of x and y, and tensors are listed as xx, yy, zz, yz, xz and xy. The elastic dipole is minus the formation energy's slope in the strain, with the atoms' chemical potentials fixed. The relaxation volume is that energy's slope in the pressure, where 1 Å³ is 6.24 meV/GPa. It's the crystal's change of volume at a fixed number of sites. An atom's listed neighbours are only its nearest, and may leave out bonds that are over about a tenth longer. A charged defect's values depend on where its electrons go, and have the Fermi level tied to the valence band's top unless they name the conduction band. Where a strain splits either edge, dipoles and slopes take its mean. The barrier is the saddle's energy over the lowest form's, which needn't lie beside it, and leaves out the defect's formation. The migration dipole is the saddle's less the mean over the lowest form's orientations, and a positive migration volume means that pressure raises the barrier. Under biaxial strain the crystal is a film on the named plane with a free face, and under uniaxial stress a bar along the named direction with free sides, both by linear elasticity. Slopes are for the printed orientation under each equivalent plane or direction. The series takes at each sign the one that lowers the energy most, as if the defect could turn, and does so for the form and the saddle separately, so it gives the easiest copy of this hop, which needn't be enough for long-range travel. The barrier's slopes hold only while a strain splits the lowest form's orientations by less than kT.", "notes": ["In the search its energy depended noticeably on the supercell's size.", "Another saddle on the path lay within 0.15 eV of this one, and could become the highest under strain.", "This charge needn't be the stable one at a given Fermi level.", "The series changes the barrier by more than the margin at which the search met another form. No such rival was strained, so at the larger strains this needn't be the barrier to travel.", "All the methods share a supercell and k-point that needn't have the host's symmetry. Where an unpaired electron has nearly equal orbitals to choose from, that can pick one or turn the dipole.", "In r²SCAN the correction for the charge's images gives +3 Å³ of the relaxation volume of the lowest form, which is less sure for that."], "host_crystal": {"space_group": "Ia-3", "a_b_c_Å": {"r²SCAN": [10.157, 10.157, 10.157], "HSE06": [10.139, 10.139, 10.139], "PBEsol": [10.161, 10.161, 10.161]}, "volume_per_atom_Å3": {"r²SCAN": 13.1, "HSE06": 13.03, "PBEsol": 13.11}, "bulk_modulus_GPa": {"r²SCAN": 169, "HSE06": 171, "PBEsol": 159}, "elastic_constants_in_r²SCAN_GPa": {"C11": 254, "C12": 127, "C44": 65}, "band_gap_eV": {"r²SCAN": 1.67, "HSE06": 2.64, "PBEsol": 1.04}, "gap_under_pressure_meV_per_GPa": {"r²SCAN": 33.7, "HSE06": 37.1, "PBEsol": 33.1}}, "lowest_form": {"charge": 3, "net_spin_μB": 3, "structure_in_r²SCAN": {"point_group_within_0.04_Å": "3", "in_words": "One Cr lies between the sites, with 6 O at 1.99 to 2.12 Å and 4 In at 2.68 to 2.69 Å. The host's other largest moves are In by 0.52 Å, O by 0.31 Å, O by 0.31 Å and O by 0.31 Å. The largest moments, in μB, are 2.67 on Cr.", "nearest_atoms_Å": ["Cr 0.00 0.00 0.00", "O -1.99 0.09 -0.06", "O 0.09 0.06 1.99", "O 0.06 -1.99 -0.09", "O -0.22 0.09 -2.10", "O 0.09 2.10 0.22", "O 2.10 -0.22 -0.09", "In -1.54 -1.54 1.54", "In 1.44 -1.39 -1.79", "In -1.39 1.79 -1.44", "In 1.79 1.44 1.39"]}, "Bader_charges_and_volumes_in_r²SCAN": "Cr +1.73 e and 7.8 Å³; the perfect host's In +1.96 e and 12.3 Å³; the perfect host's O -1.30 e and 13.6 Å³", "elastic_dipole_eV": {"r²SCAN": [11.0, 11.0, 11.0, -2.1, -2.1, 2.1], "HSE06": [10.9, 10.9, 10.9, -2.3, -2.3, 2.3], "PBEsol": [10.4, 10.4, 10.4, -2.0, -2.0, 2.0]}, "relaxation_volume_Å3": {"r²SCAN": 10.5, "HSE06": 10.2, "PBEsol": 10.5}, "relaxation_volume_with_the_Fermi_level_at_the_conduction_band_Å3": {"r²SCAN": 26.7, "HSE06": 28.0, "PBEsol": 26.4}}, "saddle": {"charge": 3, "net_spin_μB": 3, "structure_in_r²SCAN": {"point_group_within_0.04_Å": "1", "in_words": "One Cr lies between the sites, with 4 O at 1.88 to 1.93 Å. One In lies between the sites, with 3 O at 2.03 to 2.10 Å, 2 O at 2.35 to 2.37 Å and 1 Cr at 2.79 Å. A site of In, which in the perfect crystal has 6 neighbours at a mean 2.18 Å, is empty, with 1 O at 1.60 Å, 1 O at 1.96 Å and 4 O at 2.32 to 2.51 Å from its middle. The host's other largest moves are O by 0.69 Å, O by 0.63 Å, O by 0.42 Å and O by 0.33 Å. The largest moments, in μB, are 2.65 on Cr.", "nearest_atoms_Å": ["In -0.53 0.56 -1.12", "Cr 0.54 -0.57 1.19", "O 1.14 -1.01 -0.53", "O -1.10 -1.48 1.42", "O 0.93 -1.16 2.98", "O 1.54 1.07 1.29", "O -1.26 1.29 0.72", "O 1.15 1.58 -1.66", "O -1.61 -1.12 -1.54", "O -0.96 1.23 -3.33"]}, "Bader_charges_and_volumes_in_r²SCAN": "Cr +1.72 e and 8.9 Å³; In +1.83 e and 12.6 Å³", "elastic_dipole_eV": {"r²SCAN": [19.2, 24.2, 6.4, -2.8, 8.5, 3.5], "HSE06": [19.3, 24.5, 6.6, -2.7, 9.2, 3.6], "PBEsol": [18.8, 24.1, 7.6, -2.5, 8.3, 3.8]}, "relaxation_volume_Å3": {"r²SCAN": 15.7, "HSE06": 15.7, "PBEsol": 16.9}, "relaxation_volume_with_the_Fermi_level_at_the_conduction_band_Å3": {"r²SCAN": 31.9, "HSE06": 33.6, "PBEsol": 32.9}}, "hop": {"largest_moves_between_its_ends": "Cr by (0.9, -0.9, -0.1) Å and In by (0.1, -0.1, 0.8) Å", "barrier_eV": {"r²SCAN": 1.66, "HSE06": 1.59, "PBEsol": 1.47}, "migration_dipole_eV": {"r²SCAN": [8.2, 13.2, -4.7, -2.8, 8.5, 3.5], "HSE06": [8.4, 13.7, -4.3, -2.7, 9.2, 3.6], "PBEsol": [8.4, 13.7, -2.8, -2.5, 8.3, 3.8]}, "migration_volume_Å3": {"r²SCAN": 5.3, "HSE06": 5.5, "PBEsol": 6.5}, "slopes_of_the_barrier": {"meV_per_%_of_biaxial_strain": {"(0 0 1)": {"r²SCAN": -260, "HSE06": -263, "PBEsol": -250}, "(0 1 0)": {"r²SCAN": 97, "HSE06": 93, "PBEsol": 81}, "(1 0 0)": {"r²SCAN": -4, "HSE06": -12, "PBEsol": -24}}, "meV_per_%_of_strain_under_uniaxial_stress": {"[1 1 0]": {"r²SCAN": -135, "HSE06": -136, "PBEsol": -134}, "[1 -1 0]": {"r²SCAN": -42, "HSE06": -41, "PBEsol": -33}, "[1 0 -1]": {"r²SCAN": 145, "HSE06": 153, "PBEsol": 138}, "[1 0 1]": {"r²SCAN": -79, "HSE06": -90, "PBEsol": -83}, "[0 1 -1]": {"r²SCAN": -38, "HSE06": -40, "PBEsol": -41}, "[0 1 1]": {"r²SCAN": 35, "HSE06": 32, "PBEsol": 25}}}, "classical_rates_with_an_assumed_prefactor_of_1e13_per_s": {"at_400_°C": {"log10_of_hops_per_s": {"r²SCAN": 0.6, "HSE06": 1.1, "PBEsol": 2.0}, "factor_at_1_GPa_of_pressure": {"r²SCAN": 0.57, "HSE06": 0.55, "PBEsol": 0.5}, "range_of_the_methods_in_decades": 1.4}}}, "agreement_of_the_methods": "Each of the defect's volumes and slopes has 3 methods. Of the 14 that aren't close to zero, they agree on every sign, and their range is a median 9% of the largest size.", "series_in_r²SCAN": {"hydrostatic_pressure": {"volume_change_%": [-1.5, 0.0, 1.5], "pressure_GPa": [2.63, 0.0, -2.44], "lowest_form": {"mean_distance_from_Cr_to_its_6_nearest_O_Å": [2.048, 2.054, 2.06]}, "saddle": {"mean_distance_from_Cr_to_its_4_nearest_O_Å": [1.899, 1.901, 1.902]}, "barrier_eV": [1.743, 1.661, 1.577]}, "biaxial_strain_on_(0 0 1)_unless_another_is_named": {"strain_%": [-2.0, -1.0, 0.0, 1.0, 2.0], "stress_GPa": [-5.35, -2.6, 0.0, 2.47, 4.81], "volume_change_per_unit_strain": 1.0, "lowest_form": {"mean_distance_from_Cr_to_its_6_nearest_O_Å": [2.045, 2.05, 2.054, 2.058, 2.061]}, "saddle": {"plane": ["(0 1 0)", "(0 1 0)", null, "(0 0 1)", "(0 0 1)"], "mean_distance_from_Cr_to_its_4_nearest_O_Å": [1.898, 1.9, 1.901, 1.901, 1.901]}, "barrier_eV": [1.47, 1.564, 1.661, 1.399, 1.139]}, "uniaxial_stress_along_[1 1 0]_unless_another_is_named": {"strain_%": [-1.0, 0.0, 1.0], "stress_GPa": [-1.76, 0.0, 1.7], "volume_change_per_unit_strain": 0.34, "lowest_form": {"direction": ["[1 -1 0]", null, "[1 1 0]"], "mean_distance_from_Cr_to_its_6_nearest_O_Å": [2.052, 2.054, 2.055]}, "saddle": {"direction": ["[1 0 -1]", null, "[1 1 0]"], "mean_distance_from_Cr_to_its_4_nearest_O_Å": [1.899, 1.901, 1.902]}, "barrier_eV": [1.544, 1.661, 1.555]}}, "run_times": ["r²SCAN relaxation and search for lower states of the perfect supercell, in the DFT code (160 atoms): 91 s on 16 vCPUs (AMD EPYC).", "r²SCAN relaxation and search for lower states, in the DFT code (161 atoms): 192 s on 16 vCPUs (AMD EPYC).", "r²SCAN relaxations and searches for lower states under strain of the perfect supercell, in the DFT code, 6 runs (160 atoms): 141 to 301 s each on 16 vCPUs (AMD EPYC).", "r²SCAN relaxations and searches for lower states under strain, in the DFT code (161 atoms): 3,634 s on 16 vCPUs (Intel Xeon).", "r²SCAN saddle search and search for lower states, in the DFT code (161 atoms): 3,695 s on 16 vCPUs (Intel Xeon).", "r²SCAN saddle searches and searches for lower states under strain, in the DFT code (161 atoms): 7,380 s on 16 vCPUs (Intel Xeon).", "HSE06 relaxation and search for lower states of the perfect supercell, in the DFT code (160 atoms): 33 s on one H200.", "HSE06 relaxation and search for lower states, in the DFT code (161 atoms): 37 s on one H100.", "HSE06 saddle search and search for lower states, in the DFT code (161 atoms): 102 s on one H100.", "PBEsol relaxation and search for lower states of the perfect supercell, in the DFT code (160 atoms): 94 s on 8 vCPUs (AMD EPYC).", "PBEsol relaxation and search for lower states, in the DFT code (161 atoms): 232 s on 8 vCPUs (AMD EPYC).", "PBEsol saddle search and search for lower states, in the DFT code (161 atoms): 2,428 s on 8 vCPUs (AMD EPYC)."]}